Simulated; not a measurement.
{"formula": "Ca2Pd2Au5In", "space_group": "P4/mbm", "property": "Mössbauer parameters", "of": {"nucleus": "197Au"}, "method": {"name": "r²SCAN", "program": "dft", "known_error": "Those of linear gold(I) were 11 to 38% too small, and those of square-planar gold(III) up to 1.9 mm/s off, most of all where the measured one is near zero."}, "notes": ["Spin–orbit coupling is left out, which can move the gradients at and beside Au and In. In our tests it moved some heavy elements' by next to nothing, and Bi's in Bi₂Se₃ by over half.", "The line was fitted to shifts from −1.47 to +2.45 mm/s, so one outside that range may be further off."], "values": {"sites": {"Au1": {"isomer_shift_mm_per_s": null, "quadrupole_splitting_mm_per_s": 2.84, "Vzz_1e21_V_per_m2": 25.8, "asymmetry": 0.5, "Vzz_axis": "at right angles to c"}, "Au2": {"isomer_shift_mm_per_s": null, "quadrupole_splitting_mm_per_s": 1.48, "Vzz_1e21_V_per_m2": 12.8, "asymmetry": 0.76, "Vzz_axis": "at right angles to c"}}}, "structure": {"cell": {"a": 9.76, "c": 4.159}, "sites": [["Ca", "4g", 0.1716, 0.6716, 0], ["Pd", "4g", 0.3731, 0.8731, 0], ["Au", "2c", 0, 0.5, 0.5], ["Au", "8j", 0.0616, 0.2029, 0.5], ["In", "2a", 0, 0, 0]], "relaxed_in": "r²SCAN", "starting_structure": "a calculated one from the Alexandria database"}, "ground_state": {"method": "r²SCAN", "program": "dft", "energy_above_hull_meV_per_atom": 65, "magnetic_order": "none"}, "notes_on_the_results": {"notes": ["The parameters are for atoms at rest. Velocities are for the γ ray of 77.3 keV. The splitting has the sign of eQVzz, for the ground level's tabulated quadrupole moment Q of +547 mb (Stone, IAEA, INDC(NDS)-0833, 2021). A site's number counts its element's sites in the structure's order.", "At Au1 the isomer shift comes out as +2.61 mm/s.", "At Au2 the isomer shift comes out as +2.55 mm/s.", "By Löwdin's projections in the DFT code, Au1's d orbitals hold 9.71 electrons, and dxy + dx²−y² − (dxz + dyz)/2 − dz² is −0.02, with z along the axis of Vzz; Au2's d orbitals hold 9.71 electrons, and dxy + dx²−y² − (dxz + dyz)/2 − dz² is −0.03, with z along the axis of Vzz. These counts move charge from anions to cations, so they compare only between sites with like neighbours, and to about 0.03 electron. A positive imbalance makes Vzz more positive, but uneven p orbitals, which aren't counted, often outweigh it.", "The isomer shift is against a source in Pt, from the density at the nucleus by a straight line that is fitted to the measured shifts of 12 sites. It misses those by nearly a fifth of their range, so the shift isn't given as a value."]}, "run_times": {"this_property": ["r²SCAN single point with electric field gradients (20 atoms, 500 k-points): 3.0 min on 4 vCPUs (Intel Xeon).", "r²SCAN single point with electric field gradients on a coarser k-mesh as a check (20 atoms, 216 k-points): 38 s on 4 vCPUs (Intel Xeon).", "r²SCAN single point (20 atoms, 216 k-points): 29 s on 16 vCPUs (Intel Xeon).", "Together these used 22 vCPU-minutes."]}}